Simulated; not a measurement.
{"series": "XPS lines: the passivants of one O vacancy (at O253, a vacancy of O) in a stack of amorphous Al₂O₃ on β-Ga₂O₃(-201), by the passivant", "what_changes": "the passivant. The atom with the hole differs too, as each member says", "about": "These values are gathered from the members' own records, and the series may have further members that aren't given here. A pair of members is compared in the methods that have both. The methods disagree on it if two put it in opposite orders, each by more than any stated margin, and it's otherwise too close to tell if one is within that margin. Signs are counted likewise. A percentage is null where the mean size is within the margin. Agreement between methods doesn't show that they're right.", "quantities": [{"quantity": "the change that the defect makes in an atom's Al 2p binding energy, in eV, with the defect in charge +1", "methods_and_checks": ["XPS binding energies by ΔSCF in VASP 6.6.1, with plane waves to 420 eV and PAW potentials, in the screened hybrid HSE06, the meta-GGA r²SCAN and the GGA PBEsol, each self-consistent. A binding energy is the total energy with one core electron taken from one atom, less the ground state's, with the atoms held. The valence electrons relax about the hole. The hole is spherical and has no spin, and the other core electrons are frozen, so there are no multiplets, spin–orbit splittings, satellites or widths. The structures were relaxed beforehand in our DFT code's HSE06. The runs have the one k-point (¼, ¼, ¼). The electron leaves the cell, and the hole's periodic images are removed by this study's own solution of Komsa and Pasquarello's model, with the layers' calculated optical permittivities. That leaves a lone hole at its nearest interface, with the thick layer on each side going on for ever, and with any layer of under 8.5 Å between them as it is. No layer has free carriers. The defect has the lowest form that a search found near its site, from starts that were built by rule or proposed by learned potentials. It's named as it was built, and its bonds show what it became. Only a few of the added and near atoms have a hole. Most near ones were picked for a bond to an added atom or for the largest change of their potential in our DFT code, so they aren't typical. Each charge has the spin that a search for lower electronic states found in our DFT code, and keeps it with the hole. Of the charges that stayed at the defect, those given are up to three that HSE06 has lowest as the Fermi level crosses the upper half of the gap of β-Ga₂O₃, with the one at its top, and the neutral one of a bare O vacancy. None under −4 was tried, and those over +4 only for some impurities and added protons. The defect's own images are removed by that model too, with static permittivities, and its cell is lined up with the clean stack at the far atoms. Each binding energy is calculated as a difference from the same line in a gas, and put on an absolute scale by the measured Al 2p at 79.33 eV in Al(C₅H₇O₂)₃ (as given in Schaaf, Lawrence Berkeley Laboratory preprint LBL-4176, 1975, on an old scale that is probably about 0.2 eV low). A shift uses no measured value. The valence edge of β-Ga₂O₃ is its bulk's, at the layer's middle in the clean stack, in each functional's own bands, and a crystal's includes spin–orbit coupling. Its distance from this cell's last filled level is our DFT code's, with r²SCAN's for PBEsol. A measurement from the Fermi level is higher by that level's height over the edge. Against measurements, this study's HSE06 values (r²SCAN's at metals) were off on average by 0.32 eV (28.4%) in 55 shifts of atoms at interfaces or defects (with the right sign in 50 of the 51 of 0.3 eV or more), 0.33 eV (12.1%) in 16 shifts between layers (with the right sign in 16 of the 16 of 0.3 eV or more) and 0.42 eV (42% of a typical shift of 1 eV) in 38 lines counted from another element's or from a metal's Fermi level. Our marks are 25% with nine right signs in ten for each of the first two groups, and 0.5 eV for the third. By those, the first misses. Without GeO₂'s values, whose miss led us to change Ge's PAW file, the first group was 0.29 eV (26.6%) off, and the first misses. 49 more measured values have no calculated one. A measured peak's assignment to a bonding is itself often inferred, and some were measured on another shell, as Ga's and Ge's 3d. As a test of the frozen core, HSE06's shifts between gas molecules were set against all-electron ΔSCF in PySCF: Al 2p was, on average over 2 shifts, 0.15 eV (12%) off. Each value is one atom's, in one small model, and atoms of one bonding differ by a few tenths of an eV in a glass. The core is frozen but for the hole."], "members": [{"member": "a vacancy of O, with F (built at O253), 0.9 Å into the amorphous Al₂O₃ from interface 1: Al161, bonded to the added F, with bonds to three O and one F", "HSE06": 1.11, "r²SCAN": 1.09, "PBEsol": 1.01}, {"member": "a vacancy of O, with H (built at O253), 0.9 Å into the amorphous Al₂O₃ from interface 1: Al161, bonded to the added H, with bonds to three O and one H", "HSE06": 0.69, "r²SCAN": 0.64, "PBEsol": 0.59}], "agreement": {"margin": 0.1, "all methods": {"on_each_member's_sign": {"agree": 2, "disagree": 0}, "on_each_pair's_order": {"agree": 1, "disagree": 0}}, "r²SCAN against HSE06": {"on_each_member's_sign": {"agree": 2, "disagree": 0}, "on_each_pair's_order": {"agree": 1, "disagree": 0}, "mean_difference": -0.035, "mean_absolute_difference_as_percent_of_the_mean_size": 3.9, "mean_absolute_difference_in_changes_between_members_as_percent_of_their_mean_size": 7.1}, "PBEsol against HSE06": {"on_each_member's_sign": {"agree": 2, "disagree": 0}, "on_each_pair's_order": {"agree": 1, "disagree": 0}, "mean_difference": -0.1, "mean_absolute_difference_as_percent_of_the_mean_size": 11.1, "mean_absolute_difference_in_changes_between_members_as_percent_of_their_mean_size": 0.0}}}, {"quantity": "the change that the defect makes in an atom's O 1s binding energy, in eV, with the defect in charge +1", "methods_and_checks": ["XPS binding energies by ΔSCF in VASP 6.6.1, with plane waves to 420 eV and PAW potentials, in the screened hybrid HSE06, the meta-GGA r²SCAN and the GGA PBEsol, each self-consistent. A binding energy is the total energy with one core electron taken from one atom, less the ground state's, with the atoms held. The valence electrons relax about the hole. The hole is spherical and has no spin, and the other core electrons are frozen, so there are no multiplets, spin–orbit splittings, satellites or widths. The structures were relaxed beforehand in our DFT code's HSE06. The runs have the one k-point (¼, ¼, ¼). The electron leaves the cell, and the hole's periodic images are removed by this study's own solution of Komsa and Pasquarello's model, with the layers' calculated optical permittivities. That leaves a lone hole at its nearest interface, with the thick layer on each side going on for ever, and with any layer of under 8.5 Å between them as it is. No layer has free carriers. The defect has the lowest form that a search found near its site, from starts that were built by rule or proposed by learned potentials. It's named as it was built, and its bonds show what it became. Only a few of the added and near atoms have a hole. Most near ones were picked for a bond to an added atom or for the largest change of their potential in our DFT code, so they aren't typical. Each charge has the spin that a search for lower electronic states found in our DFT code, and keeps it with the hole. Of the charges that stayed at the defect, those given are up to three that HSE06 has lowest as the Fermi level crosses the upper half of the gap of β-Ga₂O₃, with the one at its top, and the neutral one of a bare O vacancy. None under −4 was tried, and those over +4 only for some impurities and added protons. The defect's own images are removed by that model too, with static permittivities, and its cell is lined up with the clean stack at the far atoms. Each binding energy is calculated as a difference from the same line in a gas, and put on an absolute scale by the measured O 1s at 539.9 eV in H₂O (as given in Huang, J. Chem. Theory Comput., 20, 7990, 2024). A shift uses no measured value. The valence edge of β-Ga₂O₃ is its bulk's, at the layer's middle in the clean stack, in each functional's own bands, and a crystal's includes spin–orbit coupling. Its distance from this cell's last filled level is our DFT code's, with r²SCAN's for PBEsol. A measurement from the Fermi level is higher by that level's height over the edge. Against measurements, this study's HSE06 values (r²SCAN's at metals) were off on average by 0.32 eV (28.4%) in 55 shifts of atoms at interfaces or defects (with the right sign in 50 of the 51 of 0.3 eV or more), 0.33 eV (12.1%) in 16 shifts between layers (with the right sign in 16 of the 16 of 0.3 eV or more) and 0.42 eV (42% of a typical shift of 1 eV) in 38 lines counted from another element's or from a metal's Fermi level. Our marks are 25% with nine right signs in ten for each of the first two groups, and 0.5 eV for the third. By those, the first misses. Without GeO₂'s values, whose miss led us to change Ge's PAW file, the first group was 0.29 eV (26.6%) off, and the first misses. 49 more measured values have no calculated one. A measured peak's assignment to a bonding is itself often inferred, and some were measured on another shell, as Ga's and Ge's 3d. Of the shifts in the first two groups, O's 12 were 0.50 eV (32.1%) off. As a test of the frozen core, HSE06's shifts between gas molecules were set against all-electron ΔSCF in PySCF: O 1s was, on average over 15 shifts, 0.02 eV (1%) off. Each value is one atom's, in one small model, and atoms of one bonding differ by a few tenths of an eV in a glass. The core is frozen but for the hole."], "members": [{"member": "a vacancy of O, with F (built at O253), 0.9 Å into the amorphous Al₂O₃ from interface 1: O250, 3.1 Å from the defect's centre, with bonds to three Al", "HSE06": 0.67, "r²SCAN": 0.66, "PBEsol": 0.61}, {"member": "a vacancy of O, with H (built at O253), 0.9 Å into the amorphous Al₂O₃ from interface 1: O221, 2.7 Å from the defect's centre, with bonds to three Al", "HSE06": 0.54, "r²SCAN": 0.53, "PBEsol": 0.5}, {"member": "a vacancy of O, with H (built at O253), 0.9 Å into the amorphous Al₂O₃ from interface 1: O250, 3.2 Å from the defect's centre, with bonds to three Al", "HSE06": 0.64, "r²SCAN": 0.63, "PBEsol": 0.59}], "agreement": {"margin": 0.1, "all methods": {"on_each_member's_sign": {"agree": 3, "disagree": 0}, "on_each_pair's_order": {"agree": 1, "disagree": 0, "too_close_to_tell": 2}}, "r²SCAN against HSE06": {"on_each_member's_sign": {"agree": 3, "disagree": 0}, "on_each_pair's_order": {"agree": 1, "disagree": 0, "too_close_to_tell": 2}, "mean_difference": -0.01, "mean_absolute_difference_as_percent_of_the_mean_size": 1.6, "mean_absolute_difference_in_changes_between_members_as_percent_of_their_mean_size": null}, "PBEsol against HSE06": {"on_each_member's_sign": {"agree": 3, "disagree": 0}, "on_each_pair's_order": {"agree": 1, "disagree": 0, "too_close_to_tell": 2}, "mean_difference": -0.05, "mean_absolute_difference_as_percent_of_the_mean_size": 8.1, "mean_absolute_difference_in_changes_between_members_as_percent_of_their_mean_size": null}}}]}